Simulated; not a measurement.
{"material": "A free film of monoclinic (P2₁/c) HfO2 with (001) faces, 6 layers of cations thick, at its crystal's own lattice, with 1 × (O replaced by 2 F) on each face of the cell", "series": ["A free film of monoclinic (P2₁/c) HfO2 with (001) faces, 6 layers of cations thick, at its crystal's own lattice, with both faces ended alike. What changes is the ending.", "A free film of a compound in the phase monoclinic (P2₁/c) with (001) faces, 6 layers of cations thick, at its crystal's own lattice, with 1 × (O replaced by 2 F) on each face of the cell. What changes is the compound.", "A free film of monoclinic (P2₁/c) HfO2 with (001) faces, 6 layers of cations thick, at its crystal's own lattice, with n × (O replaced by 2 F) on each face of the cell. What changes is the number n.", "A free film of HfO2 with faces that come from the fluorite cube's {100}, 6 layers of cations thick, at its crystal's own lattice, with 1 × (O replaced by 2 F) on each face of the cell. What changes is the phase and its face."], "method": "Plane-wave PAW DFT in VASP 6.6.1, with static nuclei and a 600 eV cutoff, on a neutral periodic film of Hf12O22F4 with 14 Å of vacuum and a dipole correction. It was cut from the crystal's r²SCAN+rVV10 structure (indexed on a cell of 5.087, 5.183 and 5.249 Å at 90.0°, 99.3° and 90.0°), with a face of 5.087 × 5.183 Å at 90.0°. Energies are on a 2×2 k-mesh that is shifted off Γ. Levels are on a 2×2 one with Γ, which can miss a band's edge, and so are HSE06's energies, as differences from r²SCAN+rVV10's. One-shot HSE06 is HSE06's energy and levels on r²SCAN+rVV10's orbitals, without self-consistency. There is no vibrational energy, substrate or electrode. The learned potential PET-MAD, with an electrostatic term of ours, relaxed 429 arrangements of a face on 1 cut of the crystal, with the inside held, and then 28 whole films. With its steps, r²SCAN+rVV10 relaxed 3 structures, and this is the lowest that keeps the phase. The others ended +0.06 and +0.11 eV from it. No larger cell was searched, and no other phase unless the film fell into it. Every atom was free, with no symmetry. The other functionals' values are single points on that structure and on its crystal's. By our own marks, a film keeps its phase if at most a twentieth of its middle layers' bonds break, as few are new, and as vectors they lie within 0.42 Å of the crystal's on average. A bond that moves by over 1.2 Å counts as broken.", "known_errors": ["We have no measured energy for this sort of ending.", "The crystals' ionisation energies in HSE06, one-shot or self-consistent, against 9 from photoemission on oxides and GaN: 7% off on average (our mark is 10%), and 3 are too large in size; the changes between them are 71% off (mark 50%), and 24 of 27 go the right way. This missed our marks.", "A search with twice the effort, from another seed, found a lower form, by over 0.02 J/m², in 3 of 34 films with an ending or moved ions that keep their phase. The largest gain was 0.09 J/m², or 8% of their mean surface energy.", "The records give the forms so found, but a film with no such start may have missed as much.", "In PBEsol, Quantum ESPRESSO's energies for each area differ from VASP's by 1.1% on average, in 82 of our bare films.", "On average over the 348 of our bare HfO2 films that had both, one-shot HSE06 differs from self-consistent HSE06 by 0.3% in the energy for each area, +0.05 eV (+0.6%) in the ionisation energy and +0.13 eV (+2.5%) in the gap.", "Another code, our DFT code, with its own PAW files, puts the polar, antipolar and tetragonal crystals' r²SCAN+rVV10 energies over the monoclinic's within 2.1 meV per cation of VASP's, and within 3.5%."], "thickness_at_the_crystal's_density_nm": 1.55, "r²SCAN+rVV10_phase": "Of the 42 bonds that its middle has as cut, it has broken 0, and it has made 0 new. As vectors they lie 0.01 Å from the crystal's. The coordination there is 6.8. So it keeps its phase.", "energies": {"about": "The film's energy over that of its crystal and the gases, for the area of its two faces, so it's their mean. The cell takes up 4 HF and gives off 2 H2O, as free molecules at 0 K.", "surface_energy_J_per_m2": {"r²SCAN+rVV10": 0.183, "r²SCAN": -0.012, "PBEsol": 0.06, "LDA": 0.102, "one-shot HSE06": -0.015, "HSE06": -0.017}, "the_compound's_usual_phase": "monoclinic (P2₁/c)", "the_film's_energy_over_that_phase's_crystal_and_the_gases_meV_per_cation": {"r²SCAN+rVV10": 50.3, "r²SCAN": -3.2, "PBEsol": 16.5, "LDA": 27.9, "one-shot HSE06": -4.1, "HSE06": -4.8}, "coverage": "3.79 × (O replaced by 2 F) per nm²", "energy_of_the_change_from_the_bare_film_eV": {"for": "each (O replaced by 2 F)", "r²SCAN+rVV10": -3.044, "r²SCAN": -2.927, "PBEsol": -2.697, "LDA": -3.104, "one-shot HSE06": -2.685, "HSE06": -2.681, "methods_agree_on_the_sign": "yes"}}, "r²SCAN+rVV10_stress": {"about": "The film's stress beyond its crystal's, as the mean of its two faces. It's positive where a face would shrink, and x is along the cell's first axis.", "surface_stress_N_per_m": {"xx": 1.28, "yy": 0.46, "xy": 1.25}}, "levels_eV": {"the_top's_vacuum_over_the_bottom's": {"r²SCAN+rVV10": 0.0, "r²SCAN": 0.0, "PBEsol": 0.0, "LDA": 0.0, "HSE06": 0.0}, "about_the_edges": "Against the vacuum beside each face. The film's own edges are its last filled and first empty levels, wherever in the film they lie. The crystal's edges are those of the bulk, placed by the mean potential at the middle layers' cations, so they leave out surface states and confinement.", "the_film's_own_edges": {"r²SCAN+rVV10": {"top": {"ionisation_energy": 7.55, "electron_affinity": 3.05}, "bottom": {"ionisation_energy": 7.55, "electron_affinity": 3.05}, "gap": 4.5}, "one-shot HSE06": {"top": {"ionisation_energy": 8.31, "electron_affinity": 2.58}, "bottom": {"ionisation_energy": 8.31, "electron_affinity": 2.58}, "gap": 5.72}, "HSE06": {"top": {"ionisation_energy": 8.3, "electron_affinity": 2.69}, "bottom": {"ionisation_energy": 8.3, "electron_affinity": 2.69}, "gap": 5.61}}, "the_crystal's_edges": {"r²SCAN+rVV10": {"top": {"ionisation_energy": 7.69, "electron_affinity": 3.13}, "bottom": {"ionisation_energy": 7.69, "electron_affinity": 3.13}, "gap": 4.55}, "one-shot HSE06": {"top": {"ionisation_energy": 8.42, "electron_affinity": 2.67}, "bottom": {"ionisation_energy": 8.42, "electron_affinity": 2.67}, "gap": 5.76}, "HSE06": {"top": {"ionisation_energy": 8.44, "electron_affinity": 2.78}, "bottom": {"ionisation_energy": 8.44, "electron_affinity": 2.78}, "gap": 5.66}}, "change_in_the_crystal's_ionisation_energy_from_the_bare_film_as_the_faces'_mean": {"r²SCAN+rVV10": -0.09, "one-shot HSE06": -0.1, "HSE06": -0.06, "methods_agree_on_the_sign": "yes"}}, "r²SCAN+rVV10_structure": {"about": "Coordinations are Hoppe's effective ones, with their weighted bond lengths. An anion's charge is Bader's, with its hydrogens'. A face's anions are those down to 1.2 Å under its outer layer of cations.", "space_group_within_0.05_A": "P-1", "its_cut_leaves_two_like_faces": true, "the_crystal": {"coordination": 6.8, "bond_A": 2.125, "bader_charge_e": 2.65, "anions": ["4 O on 3 cations at 2.08 Å, -1.30 e", "4 O on 4 cations at 2.19 Å, -1.35 e"]}, "layers_of_cations_from_the_top": {"coordination": [6.0, 6.8, 6.8, 6.8, 6.8, 6.0], "bond_A": [2.078, 2.126, 2.125, 2.125, 2.126, 2.078], "bader_charge_e": [2.68, 2.65, 2.65, 2.65, 2.65, 2.68]}, "spacings_between_them_A": [2.577, 2.595, 2.592, 2.595, 2.577], "their_changes_from_the_crystal's_percent": [-0.5, 0.2, 0.1, 0.2, -0.5], "each_face's_anions_and_any_foreign_ones_inside": {"top": ["2 F on 2 cations at 2.13 Å, -0.75 e", "1 O on 2 cations at 1.96 Å, -1.23 e", "1 O on 3 cations at 2.08 Å, -1.30 e"], "bottom": ["2 F on 2 cations at 2.13 Å, -0.75 e", "1 O on 2 cations at 1.96 Å, -1.23 e", "1 O on 3 cations at 2.08 Å, -1.30 e"]}, "cell_A": [[5.087, 0.0, 0.0], [0.0, 5.183, 0.0], [0.0, 0.0, 29.5]], "fractional_positions": {"F": "0.3946 0.2304 0.7635; 0.3315 0.7152 0.7576; 0.8340 0.2885 0.2424; 0.7711 0.7733 0.2365", "O": "0.9198 0.1541 0.7347; 0.8213 0.6600 0.7059; 0.4636 0.2408 0.6784; 0.3704 0.7596 0.6715; 0.0168 0.3403 0.6482; 0.8974 0.8420 0.6166; 0.5500 0.2612 0.5913; 0.4496 0.7432 0.5842; 0.0998 0.1609 0.5594; 0.9820 0.6609 0.5285; 0.6328 0.2431 0.5035; 0.5329 0.7604 0.4965; 0.1837 0.3426 0.4715; 0.0660 0.8427 0.4406; 0.7162 0.2603 0.4158; 0.6157 0.7423 0.4087; 0.2683 0.1615 0.3834; 0.1490 0.6632 0.3518; 0.7953 0.2440 0.3285; 0.7021 0.7627 0.3216; 0.3443 0.3436 0.2941; 0.2458 0.8495 0.2653", "Hf": "0.5917 0.9673 0.7240; 0.1454 0.4372 0.7145; 0.6739 0.5433 0.6396; 0.2412 0.0407 0.6242; 0.7565 0.9601 0.5513; 0.3251 0.4601 0.5366; 0.8406 0.5434 0.4634; 0.4092 0.0434 0.4487; 0.9246 0.9628 0.3758; 0.4918 0.4602 0.3604; 0.0203 0.5664 0.2855; 0.5740 0.0362 0.2760"}}, "run_times": ["a crystal's r²SCAN+rVV10 relaxation in VASP, with steps from PET-MAD (12 atoms): 473 s on 16 vCPUs (AMD EPYC).", "a search of the faces with the learned potential PET-MAD, 5 runs (36 to 38 atoms): 86 to 230 s each on 16 vCPUs (AMD EPYC, Intel Xeon).", "a film's r²SCAN+rVV10 relaxation in VASP, with steps from PET-MAD, 4 runs (36 to 38 atoms): 607 to 1,070 s each on 16 vCPUs (AMD EPYC, Intel Xeon).", "relaxations with the learned potential PET-MAD, 2 runs (36 to 38 atoms): 25 to 30 s each on 8 vCPUs (AMD EPYC, Intel Xeon).", "a film's single points in VASP, in r²SCAN+rVV10, r²SCAN, PBEsol and the LDA, with Bader's charges by critic2, 2 runs (36 to 38 atoms): 503 to 559 s each on 16 vCPUs (AMD EPYC).", "a film's one-shot HSE06 single point in VASP, after one in r²SCAN+rVV10, 2 runs (36 to 38 atoms): 265 to 346 s each on 16 vCPUs (AMD EPYC).", "a film's HSE06 single point in VASP, after one in r²SCAN+rVV10, 2 runs (36 to 38 atoms): 1,629 to 2,430 s each on 32 vCPUs (AMD EPYC, Intel Xeon).", "a crystal's single points in VASP, in r²SCAN+rVV10, r²SCAN, PBEsol and the LDA, with Bader's charges by critic2 (12 atoms): 188 s on 8 vCPUs (AMD EPYC).", "a crystal's one-shot HSE06 single point in VASP, after one in r²SCAN+rVV10, 2 runs (12 atoms): 135 to 137 s each on 8 vCPUs (AMD EPYC).", "a crystal's HSE06 single point in VASP, after one in r²SCAN+rVV10 (12 atoms): 495 s on 16 vCPUs (AMD EPYC).", "a crystal's single points in VASP, in r²SCAN+rVV10, r²SCAN, PBEsol and the LDA, with Bader's charges by critic2 (12 atoms): 176 s on 16 vCPUs (AMD EPYC).", "a crystal's HSE06 single point in VASP, after one in r²SCAN+rVV10 (12 atoms): 583 s on 32 vCPUs (AMD EPYC).", "a film's r²SCAN+rVV10 single point in VASP, as a triplet (36 atoms): 934 s on 16 vCPUs (AMD EPYC).", "a molecule's r²SCAN+rVV10 relaxation in VASP, and its single points in the other functionals, 2 runs (2 to 3 atoms): 457 to 496 s each on 16 vCPUs (AMD EPYC)."]}